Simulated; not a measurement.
{"formula": "CuS", "space_group": "P6_3/mmc", "property": "the optical frequencies, with the atoms that move in each", "method": {"name": "lattice dynamics at Γ, starting from the crystal as relaxed in rev-vdW-DF2", "program": "VASP 6.6.1", "run_in": "rev-vdW-DF2", "as_run": ["VASP calculated the vibrations at Γ from displacements in rev-vdW-DF2, for the relaxed crystal."], "in_general": "The harmonic frequencies at the zone centre of the primitive cell are calculated in the ground state's own method and magnetic order, for a metal or an insulator. They leave out the longitudinal shift, anharmonicity and the rest of the zone, so they can't show that a crystal is stable. Against 15 or more crystals' measurements, r²SCAN's and HSE06's highest frequency was typically 2 or 3% off, more if soft. Our DFT code gives the force constants, or VASP the forces on displaced atoms, from which our own scripts take them. The scripts impose the crystal's symmetry and the acoustic sum rule, and find the modes."}, "notes": ["VASP calculated the vibrations at Γ from displacements in rev-vdW-DF2, for the relaxed crystal."], "caution": "Some of these results are doubtful; see the notes after them.", "values": {"lowest_optical_vibration_at_Γ_in_cm⁻¹": -22, "highest_vibration_at_Γ_without_the_longitudinal_shift_in_cm⁻¹": 429}, "structure": {"cell": {"a": 3.789, "c": 16.405}, "sites": [["Cu", "2c", "1/3", "2/3", 0.25], ["Cu", "4f", "1/3", "2/3", 0.6067], ["S", "2d", "1/3", "2/3", 0.75], ["S", "4e", 0, 0, 0.0647]], "relaxed_in": "rev-vdW-DF2", "starting_structure": "a measured one from the Crystallography Open Database"}, "notes_on_the_results": {"notes": ["Optical vibrations at Γ in cm⁻¹, each with the element that has the largest share of its kinetic energy: 22i (×2, 68% Cu), 19i (×2, 69% Cu), 11i (92% Cu), 8 (99% Cu), 24 (×2, 68% Cu), 61 (×2, 77% Cu), 62 (×2, 77% Cu), 102 (87% Cu), 111 (76% Cu), 143 (100% Cu), 190 (63% S), 206 (76% S), 239 (×2, 68% S), 239 (×2, 68% S), 256 (86% S), 261 (×2, 77% S), 262 (×2, 78% S), 269 (95% S), 352 (×2, 67% S), 353 (×2, 67% S), 426 (100% S), 429 (100% S).", "The lowest frequency is too near zero to tell whether the crystal would distort, since for such a vibration a real one under 36 cm⁻¹ can't be told from an imaginary one.", "By site, the lowest vibration's kinetic energy is 62% Cu1 and 31% S1.", "With an imaginary vibration, no element's frequency in step with its copies is given, nor the root mean square of all."], "on_the_method": {"caveats": ["The lowest frequency is too near zero to tell whether the crystal would distort, since for such a vibration a real one under 36 cm⁻¹ can't be told from an imaginary one."]}}, "run_times": {"this_calculation": ["VASP, rev-vdW-DF2 forces in one displaced cell for Γ phonons, 12 runs (12 atoms, 507 k-points): 2.2 to 7.4 min each on 16 vCPUs, summing to 51 min."]}}